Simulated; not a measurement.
{"title": "A matched pair for the selective deposition of Mo: Mo(CO)₆, with nPrCOOH as the inhibitor, on TiN(100) and on Al₂O₃", "precursor": "Mo(CO)₆ [hexacarbonylmolybdenum]", "inhibitor": "nPrCOOH [butanoic acid]", "co-reactant": "H₂ [hydrogen]", "series": ["Selective deposition: Mo(CO)₆ [hexacarbonylmolybdenum], after each inhibitor, on two surfaces. The first is bare TiN(100), and the second is amorphous Al₂O₃ with 7.2 OH per nm²"], "method": "Plane-wave PAW DFT, on periodic slabs. Learned potentials quenched any glass and proposed the poses and paths, and r²SCAN+rVV10 refined the lowest, so it gives the structures, bond lengths and charges. The other functionals' energies are single points on those structures, with hybrids only where the slab has a gap. A lower pose or path may exist, and only a few sorts of first reaction were searched. On a layer those were up to three sorts at what is left of the surface, and one attack on the inhibitor.", "known_errors": "Such calculations failed our test of whether they predict a measured selectivity. A kinetic rule, which we fixed beforehand, turned their energies into a call of growth on one surface, on the other, or with no selectivity. It was right for 22 of 50 published cases (44%), where always saying “no selectivity” is right for 25. Of the 25 selective cases it got 6 and had 3 backwards, and it called 9 of the other 25 selective. Where all the functionals agreed it was right for 19 of 38. On 24 further cases it got 11, as does that same guess. This tests the slabs, the energies and that rule together, and says nothing of any one energy's accuracy. The simpler comparisons of rates that are given here weren't tested themselves, and neither they nor the methods' agreement should be read as a forecast of whether or where a film grows. Each surface is one small, ideal patch, which is taken to stay as it is. A rate is that of the most reactive site that was found, however scarce, so a face with few such sites can seem as reactive as one with many. Steps, grain boundaries, dirt, later reactions, the precursor's decomposition in the gas and the growth of nuclei are left out, so a ratio of first steps' rates isn't a film's selectivity. This method's transition states missed our check against measurements: r²SCAN+rVV10 put 18 of 19, mostly of small molecules on silicon and metals, lower against the gas than experiments do, and was off by 0.38 eV on average (76% of their mean size, or 3.7 decades in a rate at 250 °C), and rev-vdW-DF2 by 0.30 eV (59%). A second check judged r²SCAN+rVV10's mean errors by pass marks that we fixed beforehand. Its measurements are mostly of small molecules, and its desorptions mostly of weakly bound ones, near 200 K. The 55 free-energy barriers to desorption from metals were 22% off, mostly too high, which passes, but is no better than guessing one value for all (rev-vdW-DF2 was 30% off, mostly too low, and misses). Without Au and Ag r²SCAN+rVV10's error is 32%, which would miss. The 31 on bare oxides and graphite were 18% off, which passes (rev-vdW-DF2 was 29% off, and misses). The 20 prefactors of desorption were 1.5 decades off, mostly too high, which only just passes, but is no better than guessing one value for all. The 16 free-energy barriers to a first reaction on metals were 26% off, mostly too low, which misses (rev-vdW-DF2 was 26% off, mostly too low, and misses). The 14 free-energy barriers to a layer's decomposition on metals were 51% off, mostly too high, which misses, and is no better than guessing one value for all (rev-vdW-DF2 was 50% off, and misses). The worst was four times too high, in a perfect layer that left its fragments no free site, and 3 more layers gave no value. The 10 chances that a precursor reacts at a collision were 4.2 decades off, too high in 8, which misses, and is no better than guessing one value for all (rev-vdW-DF2 was 4.0 decades off, too high in 8, and misses). About half of those references are our estimates from the dose that saturates a face, whereas the calculation is for its best site. The 12 chances that H₂ or CH₄ reacts at a collision with a metal were 1.6 decades off, too high in 12, which passes (rev-vdW-DF2 was 1.0 decades off, too high in 10, and passes). The 43 full layers' densities were 27% off, which misses. On metals the outcome was right for 42 of 43 molecules that react on heating, and 18 of 27 that leave whole, which misses. Another 5 of its slowest cases hadn't ended. No rate was checked for a precursor of Mo, Ru or Hf, on a native oxide, or for any precursor on a layer. The Al₂O₃ slab isn't in its lowest form. The values here count from the slab as it was prepared, unless they say otherwise.", "definitions": "Energies are electronic ones, in eV, with no zero-point term. A binding energy, a top and a reaction energy count from the surface and the molecule apart, and are negative where they lie lower. A reaction's top is its highest saddle, or what stands in for one, and its products may lie higher still. Its barrier is that top above the whole molecule's bound state, as it's given. No barrier was searched between that state and the gas or a path's start, so the desorption barrier is taken as the binding's size. A reaction's values are those of the site where its path was followed, and its product may lie lower at another. A table of the fastest reaction's rates takes each method's own fastest at each temperature. But on a layer each reaction's way in from the gas was followed too, and gives the top where it's the harder step. A layer's loss counts from the intact layer, with any co-reactant apart. It's that of one of the better-held molecules, so a weaker one may go sooner, and the last ones later. A method that has no value for it is given r²SCAN+rVV10's in the fates. Those and the uptakes are a freshly dosed layer's, before any co-reactant. A star marks what is bound to the surface, and ·H a molecule or ligand that has taken up a hydrogen.", "rates": {"about": "Rates are by transition-state theory, from each named method's energies on r²SCAN+rVV10's structures, with a value for each temperature. The spread is the range of the methods' logarithms. rev-vdW-DF2 and optB88-vdW are close kin, so their agreement shows little. Gases are ideal, with their translation, rigid rotation, symmetry number and spin. Calculated vibrations are r²SCAN+rVV10's harmonic ones, of the whole molecule and of the surface's light atoms that it engages. A small imaginary one counts as real, and any under 50 cm⁻¹ is raised to that. Estimated vibrations come from a rule of ours, which turns a gas's rigid motions into soft vibrations and is fitted to calculated ones, so their prefactors are only typical ones. On 919 calculated states, most of them outside that fit, it misses the free energy's thermal part by 12% on average (about 13-fold in a rate at 280 °C), and by far more with bulky ligands, so it's shifted to match a like calculated state where there is one. For a bulky precursor that is bonded or reacting on an insulator's layer, that shift instead comes from fits of ours to how tightly its structure is held, made on about 4,000 calculated states. With each face left out in turn, they miss those states' thermal part by 5% on average (about threefold in a rate at 250 °C). They're less sure in the most crowded states, and at a top that is no saddle. On a conductor's layer the same fits are used, and are less sure, since they were made on insulators. They're corrected there by half of their mean miss on the clean face, for that precursor or else for others. Every site is taken to cover 0.2 nm², to match the calculated one, to ignore its neighbours and to trap each molecule that strikes it while it's empty. Desorption follows from that by detailed balance. “At once” marks a constant over kT/h, about 10¹³ s⁻¹, where this theory fails and no spread is given. A reaction's rate is how fast an unreacted site is converted for good, if that were its only reaction. A product can fall back until its by-product leaves, or until a further step uses it up, which is assumed to take a second. Only the time that a site spends unreacted is counted, so a rate can exceed that step's. A layer's group that leaves as a molecule counts as lost only once it's in the gas. An H atom that splits off an arriving molecule on a metal is assumed not to return. The rate includes the wait for a molecule, so it can't exceed the collisions, and methods that all reach that limit may still differ on the barrier. Tunnelling, other conformers and a weakly bound molecule's free gliding are left out, so the spread isn't the whole error. These are single steps on an ideal face, and not rates of growth.", "celsius": [150, 250, 350], "pressures_Pa": {"precursor": 10, "inhibitor": 100, "co-reactant": 100}}, "surfaces": {"TiN(100)": {"is": "bare TiN(100)", "work_function_eV": {"r²SCAN+rVV10": 2.79}}, "Al₂O₃": {"is": "amorphous Al₂O₃ with 7.2 OH per nm²", "note": "This is one patch of 1.1 nm² of one glass, whose sites differ from each other and from other patches'.", "slab's_band_edges_from_the_vacuum_eV": {"r²SCAN+rVV10": {"highest_filled": -6.72, "lowest_empty": -2.14}, "HSE06-D3(BJ)": {"highest_filled": -7.6, "lowest_empty": -1.92}}}}, "precursor_on_the_clean_surfaces": {"TiN(100)": {"cell": "1.16 nm², 104 atoms before the gas, 3×3 k-points and 540 eV", "whole_molecule": {"held_by": "2 bonds between its C and the face's Ti and 4 bonds between its O and the face's Ti", "shortest_distances_Å": {"its C to the face's Ti": 2.12, "its O to the face's Ti": 2.11}, "its_most_stretched_bond": "Mo–C, by 9%", "bader_charge_of_the_bound_molecule_e": -1.31, "binding_energy_eV": {"r²SCAN+rVV10": -1.66, "rev-vdW-DF2": -1.1, "optB88-vdW": -1.33, "spread": "0.56 eV (34%)"}, "vibrations": "calculated", "desorption": {"log10_prefactor_per_second_at_250_C": 19.5, "log10_rate_constant_per_second": {"r²SCAN+rVV10": [0.3, 4.0, 6.5], "rev-vdW-DF2": [7.0, 9.4, 11.0], "optB88-vdW": [4.2, 7.2, 9.1], "spread": [6.7, 5.4, 4.5]}}}, "fastest_reaction_by_r²SCAN+rVV10_at_250_C": {"equation": "Mo(CO)₆ → Mo(CO)₅* + CO* (one of its paths)", "doubts": ["Some of these results are doubtful; see the notes after them."], "sort": "scission of its Mo–CO bond", "lengths_at_its_top_Å": {"Mo–C, parting": 2.5}, "bader_charge_of_the_gas's_atoms_at_its_end_e": -1.59, "reaction_energy_eV": {"r²SCAN+rVV10": -2.49, "rev-vdW-DF2": -1.81, "optB88-vdW": -2.11, "spread": "0.68 eV (27%)"}, "vibrations": "calculated", "log10_prefactor_per_second_at_250_C": 13.7, "notes_on_the_results": {"doubts": ["Its saddle is DFT's version of a proposed path's top, and wasn't joined to the reactants and the product, so a higher one may lie on the way.", "Its reaction energy is that of a lower form of the product, to which no way was calculated."]}}, "other_reactions": [{"equation": "Mo(CO)₆ → MoC₆O₆*, with new covalent bonds", "no_result": "DFT followed it, but its top, its product or its rate was unsound, so its values are left out. As calculated it wasn't clearly faster than those that are given, though it might be."}, {"equation": "Mo(CO)₆ → Mo(CO)₅* + CO* (one of its paths)", "doubts": ["Some of these results are doubtful; see the notes after them."], "r²SCAN+rVV10": {"reaction_energy_eV": -2.49}, "notes_on_the_results": {"doubts": ["Its saddle is very loose, or another motion's.", "Its reaction energy is that of a lower form of the product, to which no way was calculated."]}}]}, "Al₂O₃": "It isn't given here."}, "inhibitor_on_the_clean_surfaces": {"TiN(100)": {"cell": "1.16 nm², 104 atoms before the gas, 3×3 k-points and 540 eV", "whole_molecule": {"held_by": "1 bond between its O and the face's Ti and 1 hydrogen bond between its H and the face's N", "shortest_distances_Å": {"its O to the face's Ti": 2.18, "its H to the face's N": 1.58}, "its_most_stretched_bond": "O–H, by 9%", "bader_charge_of_the_bound_molecule_e": -0.14, "binding_energy_eV": {"r²SCAN+rVV10": -1.34, "rev-vdW-DF2": -1.14, "optB88-vdW": -1.27, "spread": "0.20 eV (15%)"}, "vibrations": "calculated", "desorption": {"log10_prefactor_per_second_at_250_C": 18.0, "log10_rate_constant_per_second": {"r²SCAN+rVV10": [2.4, 5.4, 7.4], "rev-vdW-DF2": [4.9, 7.4, 9.1], "optB88-vdW": [3.3, 6.2, 8.1], "spread": [2.5, 2.0, 1.7]}}}, "fastest_reaction_by_r²SCAN+rVV10_at_250_C": {"equation": "nPrCOOH → C₄H₇O₂* + H*, by O–H scission, with the H going to the face's N", "doubts": ["Some of these results are doubtful; see the notes after them."], "sort": "scission of its O–H bond at the face's N", "lengths_at_its_top_Å": {"O–H, parting": 1.13, "H–N, forming": 1.41}, "bader_charge_of_the_gas's_atoms_at_its_end_e": -0.41, "reaction_energy_eV": {"r²SCAN+rVV10": -1.93, "rev-vdW-DF2": -1.62, "optB88-vdW": -1.78, "spread": "0.31 eV (16%)"}, "vibrations": "calculated", "notes_on_the_results": {"doubts": ["By r²SCAN+rVV10 at 250 °C its H could return within a second, so its rate holds only if that H is carried off."]}}}, "Al₂O₃": {"whole_molecule": {"held_by": "1 bond between its O and the face's Al and 1 hydrogen bond between its H and the face's O", "shortest_distances_Å": {"its O to the face's Al": 1.89, "its H to the face's O": 1.48}, "its_most_stretched_bond": "O–H, by 9%", "bader_charge_of_the_bound_molecule_e": -0.08, "binding_energy_eV": {"r²SCAN+rVV10": -1.56, "rev-vdW-DF2": -1.4, "optB88-vdW": -1.56, "HSE06-D3(BJ)": -1.5, "ωB97M-V": -1.49, "spread": "0.16 eV (10%)"}, "vibrations": "calculated", "desorption": {"log10_prefactor_per_second_at_250_C": 18.8, "log10_rate_constant_per_second": {"r²SCAN+rVV10": [1.0, 4.4, 6.7], "rev-vdW-DF2": [2.8, 5.9, 7.9], "optB88-vdW": [0.9, 4.3, 6.7], "HSE06-D3(BJ)": [1.6, 4.9, 7.1], "ωB97M-V": [1.8, 5.1, 7.3], "spread": [1.9, 1.6, 1.2]}}}, "fastest_reaction_by_r²SCAN+rVV10_at_250_C": {"equation": "OH* + nPrCOOH → C₄H₇O₂* + H₂O", "sort": "condensation of its O–H with the face's O–H group", "lengths_at_its_top_Å": {"O–H, parting": 1.03, "H–O, forming": 1.52, "Al–O, forming": 2.65}, "reaction_energy_with_the_by_product_in_the_gas_eV": {"r²SCAN+rVV10": -0.76, "rev-vdW-DF2": -0.66, "optB88-vdW": -0.8, "HSE06-D3(BJ)": -0.86, "ωB97M-V": -0.82, "spread": "0.20 eV (26%)"}, "the_same_with_the_product_settled_to_a_lower_form_which_the_rates_do_not_use_eV": {"r²SCAN+rVV10": -0.92, "rev-vdW-DF2": -0.77, "optB88-vdW": -0.93, "HSE06-D3(BJ)": -0.92, "ωB97M-V": -1.03, "spread": "0.26 eV (28%)"}, "desorption_barrier_of_the_by_product_eV": {"r²SCAN+rVV10": 0.38, "rev-vdW-DF2": 0.33, "optB88-vdW": 0.34, "HSE06-D3(BJ)": 0.21, "ωB97M-V": 0.25, "spread": "0.17 eV (45%)"}, "vibrations": "calculated and estimated", "log10_prefactor_per_second_at_250_C": 12.8}, "other_reactions": [{"equation": "nPrCOOH → C₄H₇O₂* + H*", "r²SCAN+rVV10": {"reaction_energy_eV": -1.7}, "notes_on_the_results": {"doubts": ["At 250 °C its product mostly falls back."]}}, {"equation": "nPrCOOH → C₄H₇O₂* + H*, by O–H scission", "doubts": ["Some of these results are doubtful; see the notes after them."], "r²SCAN+rVV10": {"reaction_energy_eV": -1.51}, "notes_on_the_results": {"doubts": ["At 250 °C its product mostly falls back.", "Its reaction energy is that of a lower form of the product, to which no way was calculated."]}}]}}, "inhibitor_layers": {"TiN(100)": {"form": "a layer of C₄H₇O₂ from nPrCOOH, held by O–Ti bonds (nPrCOOH → C₄H₇O₂* + ½ H₂)", "doubts": ["Some of these results are doubtful; see the notes after them."], "molecules_in_the_cell": 10, "molecules_per_nm2": 5.6, "height_Å": 6.8, "bonds_to_the_face": {"O–Ti": {"for_each_molecule": 2.0, "mean_Å": 2.05}}, "share_of_the_face_hidden_from_above": 0.98, "widest_opening_from_above_Å": 0.8, "widest_opening_with_one_missing_Å": 0.8, "energy_of_adding_the_first_eV": {"r²SCAN+rVV10": -2.63, "rev-vdW-DF2": -2.3, "optB88-vdW": -2.51, "spread": "0.33 eV (13%)"}, "loss_by_heat": {"equation": "C₄H₇O₂* → C₄H₇O* + O*", "doubts": ["An acid's layer on a metal may also decompose by C–H scission, which wasn't searched, and so may go far sooner than this.", "Some of these results are doubtful; see the notes after them."], "reaction_energy_eV": {"r²SCAN+rVV10": 2.12, "rev-vdW-DF2": 2.2, "optB88-vdW": 2.06, "spread": "0.14 eV (7%)"}, "vibrations": "calculated and estimated", "log10_rate_of_crossing_its_top_per_molecule_per_second": {"r²SCAN+rVV10": [-14.1], "rev-vdW-DF2": [-14.6, -9.3, -5.6], "optB88-vdW": [-13.3, -8.2, -4.8]}, "notes_on_the_results": {"doubts": ["By r²SCAN+rVV10 at 250 °C its product mostly falls back, so its rate of crossing is an upper limit on its decomposing by this path.", "In C₄H₇O₂* → C₄H₇O* + O* nothing was followed to the gas. Its products lie where the path ended, which may be far above their lowest places. So the molecule may decompose nearly as fast as it crosses that top.", "The layer is crowded, in that its weakest molecule gains 0.4 eV less than a lone one in r²SCAN+rVV10. Any one molecule's loss can relieve that, so a fast loss may only thin the layer."]}}, "notes_on_the_results": {"doubts": ["The program warned of the cell with 1 molecule (density in vacuum).", "The program warned of the cell with 2 molecules (density in vacuum).", "The program warned of the cell with 3 molecules (density in vacuum).", "The program warned of the cell with 4 molecules (density in vacuum).", "The program warned of the cell with 6 molecules (density in vacuum).", "The program warned of the cell with 7 molecules (density in vacuum).", "The program warned of the cell with 8 molecules (density in vacuum).", "The program warned of the cell with 9 molecules (density in vacuum).", "The program warned of the cell with 10 molecules (density in vacuum).", "The program warned of the cell with 11 molecules (density in vacuum)."]}}, "Al₂O₃": {"form": "a layer of C₄H₇O₂ from nPrCOOH, held by O–Al bonds, in place of some of the face's OH (nPrCOOH + OH* → C₄H₇O₂* + H₂O)", "molecules_in_the_cell": 5, "molecules_per_nm2": 4.5, "height_Å": 4.4, "bonds_to_the_face": {"O–Al": {"for_each_molecule": 1.8, "mean_Å": 1.91}, "C–Al": {"for_each_molecule": 0.2, "mean_Å": 2.37}}, "hydrogen_bonds": {"the face's O–H to its O": {"for_each_molecule": 0.4, "mean_Å": 1.85}}, "share_of_the_face_hidden_from_above": 0.96, "widest_opening_from_above_Å": 1.0, "widest_opening_with_one_missing_Å": 3.8, "face's_protons_left_in_the_cell": {"O–H": 3}, "energy_of_adding_the_first_eV": {"r²SCAN+rVV10": -0.92, "rev-vdW-DF2": -0.78, "optB88-vdW": -0.93, "HSE06-D3(BJ)": -0.92, "ωB97M-V": -1.03, "spread": "0.25 eV (27%)"}, "loss_by_heat": {"equation": "C₄H₇O₂* + H* → nPrCOOH", "doubts": ["Some of these results are doubtful; see the notes after them."], "note": "In r²SCAN+rVV10 its top is crossed far faster than this, and the rate is set by the escape of what leaves.", "reaction_energy_with_the_by_product_adsorbed_eV": {"rev-vdW-DF2": 0.42, "optB88-vdW": 0.42, "HSE06-D3(BJ)": 0.54, "ωB97M-V": 0.66}, "reaction_energy_with_the_by_product_in_the_gas_eV": {"r²SCAN+rVV10": 1.58, "rev-vdW-DF2": 1.39, "optB88-vdW": 1.68, "HSE06-D3(BJ)": 1.56, "ωB97M-V": 1.7, "spread": "0.31 eV (20%)"}, "vibrations": "calculated", "log10_rate_per_molecule_per_second": {"r²SCAN+rVV10": [0.8, 4.2, 6.5], "rev-vdW-DF2": [3.1, 6.0], "optB88-vdW": [-0.4, 3.2, 5.7], "HSE06-D3(BJ)": [1.1, 4.4, 6.6], "ωB97M-V": [-0.6, 3.1, 5.5]}, "notes_on_the_results": {"doubts": ["The layer is crowded, in that its weakest molecule gains 0.6 eV less than a lone one in r²SCAN+rVV10. Any one molecule's loss can relieve that, so a fast loss may only thin the layer."]}}, "loss_by_H₂": {"equation": "C₄H₇O₂* + H₂ → nPrCOOH + H*", "doubts": ["Some of these results are doubtful; see the notes after them."], "reaction_energy_with_the_by_product_in_the_gas_eV": {"r²SCAN+rVV10": 2.1, "rev-vdW-DF2": 1.97, "optB88-vdW": 2.32, "HSE06-D3(BJ)": 1.94, "ωB97M-V": 2.19, "spread": "0.38 eV (18%)"}, "vibrations": "calculated", "log10_rate_per_molecule_per_second": {"r²SCAN+rVV10": [-18.6, -14.3, -11.4], "rev-vdW-DF2": [-18.8, -14.5, -11.6], "optB88-vdW": [-20.3, -15.6, -12.4], "HSE06-D3(BJ)": [-17.8, -13.7, -10.9], "ωB97M-V": [-20.5, -15.8, -12.7], "spread": [2.7, 2.1, 1.8]}, "notes_on_the_results": {"doubts": ["A stretch of its way has no located saddle, and a higher one may lie there.", "The layer is crowded, in that its weakest molecule gains 0.6 eV less than a lone one in r²SCAN+rVV10. Any one molecule's loss can relieve that, so a fast loss may only thin the layer."]}}}}, "precursor_on_a_full_layer": {"TiN(100)": {"cell": "1.78 nm², with 290 atoms in the slab and its layer, 2×2 k-points and a cutoff of 540 eV", "not_searched": ["The clean face's reaction Mo(CO)₆ → MoC₆O₆*, with new covalent bonds wasn't searched here."], "whole_molecule": {"held_by": "no bond or hydrogen bond, going by distances", "shortest_distances_Å": {"its O to an inhibitor's H": 2.53}, "height_of_its_Mo_above_the_undisturbed_layer's_highest_heavy_atom_Å": 2.8, "bader_charge_of_the_bound_molecule_e": -0.04, "binding_energy_eV": {"r²SCAN+rVV10": -0.48, "rev-vdW-DF2": -0.37, "optB88-vdW": -0.61, "spread": "0.24 eV (50%)"}, "vibrations": "estimated", "desorption": {"log10_prefactor_per_second_at_250_C": 16.4, "log10_rate_constant_per_second": {"r²SCAN+rVV10": [12.0, 12.9, "at once"], "rev-vdW-DF2": ["at once", "at once", "at once"], "optB88-vdW": [10.4, 11.6, 12.4]}}}}, "Al₂O₃": {"note": "These take the layer as given, though r²SCAN+rVV10 doesn't show it to stay at 150 or 250 or 350 °C.", "whole_molecule": {"held_by": "no bond or hydrogen bond, going by distances", "shortest_distances_Å": {"its C to an inhibitor's H": 2.66}, "height_of_its_Mo_above_the_undisturbed_layer's_highest_heavy_atom_Å": 1.9, "bader_charge_of_the_bound_molecule_e": -0.02, "binding_energy_eV": {"r²SCAN+rVV10": -0.5, "rev-vdW-DF2": -0.42, "optB88-vdW": -0.64, "HSE06-D3(BJ)": -0.51, "ωB97M-V": -0.54, "spread": "0.22 eV (44%)"}, "vibrations": "estimated", "desorption": {"log10_prefactor_per_second_at_250_C": 16.4, "log10_rate_constant_per_second": {"r²SCAN+rVV10": [11.7, 12.7, "at once"], "rev-vdW-DF2": [12.8, "at once", "at once"], "optB88-vdW": [10.1, 11.3, 12.1], "HSE06-D3(BJ)": [11.7, 12.6, "at once"], "ωB97M-V": [11.3, 12.3, 13.0], "spread": [2.7, null, null]}}}, "fastest_reaction_by_r²SCAN+rVV10_at_250_C": {"equation": "[C₄H₇O₂]* + Mo(CO)₆ → [C₄H₇O₂]Mo(CO)₅* + CO, where the inhibitor's group is in square brackets", "sort": "an attack at a lone pair of the inhibitor's O", "lengths_at_its_top_Å": {"Mo–C, parting": 2.98, "Mo–O, forming": 2.76}, "reaction_energy_with_the_by_product_in_the_gas_eV": {"r²SCAN+rVV10": 0.87, "rev-vdW-DF2": 0.99, "optB88-vdW": 0.76, "HSE06-D3(BJ)": 0.94, "ωB97M-V": 0.76, "spread": "0.23 eV (26%)"}, "desorption_barrier_of_the_by_product_eV": "The products lie under 0.1 eV higher apart than where the path ended, which may be a strained state.", "vibrations": "estimated", "log10_prefactor_per_second_at_250_C": 12.3}}}, "precursor_on_a_layer_with_one_molecule_missing": {"Al₂O₃": {"note": "These take the layer as given, though r²SCAN+rVV10 doesn't show it to stay at 150 or 250 or 350 °C.", "whole_molecule": {"held_by": "no bond or hydrogen bond, going by distances", "shortest_distances_Å": {"its O to the face's Al": 3.32}, "height_of_its_Mo_above_the_undisturbed_layer's_highest_heavy_atom_Å": -0.2, "bader_charge_of_the_bound_molecule_e": -0.04, "binding_energy_eV": {"r²SCAN+rVV10": -0.89, "rev-vdW-DF2": -0.65, "optB88-vdW": -1.1, "HSE06-D3(BJ)": -0.88, "ωB97M-V": -0.98, "spread": "0.45 eV (51%)"}, "vibrations": "estimated", "desorption": {"log10_prefactor_per_second_at_250_C": 16.4, "log10_rate_constant_per_second": {"r²SCAN+rVV10": [7.1, 8.9, 10.1], "rev-vdW-DF2": [10.0, 11.2, 12.0], "optB88-vdW": [4.7, 6.9, 8.4], "HSE06-D3(BJ)": [7.2, 9.0, 10.2], "ωB97M-V": [6.1, 8.1, 9.4], "spread": [4.3, 3.6]}}}, "fastest_reaction_by_r²SCAN+rVV10_at_250_C": {"equation": "[C₄H₇O₂]* + Mo(CO)₆ → [C₄H₇O₂]Mo(CO)₅* + CO, where the inhibitor's group is in square brackets", "doubts": ["Some of these results are doubtful; see the notes after them."], "sort": "an attack at a lone pair of the inhibitor's O", "lengths_at_its_top_Å": {"Mo–C, parting": 2.73, "Mo–O, forming": 2.7}, "vibrations": "calculated and estimated", "log10_prefactor_per_second_at_250_C": 11.4, "notes_on_the_results": {"doubts": ["Its saddle wasn't followed down to the reactants and the products.", "The search met a form of the layer that lies 0.35 eV below the one that it was given, and its energies count from that."]}}, "other_reactions": [{"equation": "Mo(CO)₆ → Mo(CO)₅* + CO", "doubts": ["Some of these results are doubtful; see the notes after them."], "notes_on_the_results": {"doubts": ["Its saddle wasn't followed down to the reactants and the products.", "The search met a form of the layer that lies 0.35 eV below the one that it was given, and its energies count from that."]}}], "notes_on_the_results": {"doubts": ["The search met a form of the layer that lies 0.35 eV below the one that it was given, and its energies count from that."]}}}, "comparison": {"about": "These are calculated steps on ideal slabs, and no forecast of whether or where a film grows, even where the methods agree. A rule that we built on such steps called 22 of 50 published cases of selective deposition rightly (44%), where always saying “no selectivity” gets 25. What follows comes from the same states as the rates above. The precursor's uptake is how often an empty site gains it for at least a second. Where the bound molecule stays that long, every collision is assumed to count, less any that a calculated saddle before that state turns back. Otherwise it's the collisions times the chance of its likeliest reaction that leaves its central atom there. It has a range where a product can fall back or carry that atom off, or where the whole molecule, if it ignored its neighbours, would fill most sites but leaves within a second, as the further step that uses that state up takes a second or no time. Where r²SCAN+rVV10 has a by-product leave within that second, its calculated exit is the further step, and gives no range. By our own criterion the inhibitor stays where a lone molecule takes the layer's form within 100 s at 100 Pa, and then can't return to the gas within a second. A form that loses an H to a metal, or an acidic one to a bare metallic nitride's N or a metal's adsorbed O (whose hop to the metal is assumed), stays instead unless it's over 0.2 eV uphill in free energy, with that H adsorbed or gone as H₂ at 0.1 Pa, and always where we lack the H's energy. The layer is then taken to be complete, unless heat removes one of its molecules, or takes one over the top of a scission on a metal (other than a β hydrogen's), within a second, which may only thin it, and the precursor then has no rate. Nor has it where a form that wouldn't last crosses such a top, or loses one of two fragments other than H, sooner than it returns to the gas. Otherwise, where no form stays the surface is taken to be clean, though a few molecules may still break there, and where only another form does, whose layer wasn't calculated, the precursor has no rate. A layer is full by our own cut-off on what a further molecule gains, and a missing molecule's site is as it was before the inhibitor came. Further bonds, cross-links and reactions of a molecule's leftover ligands are left out, and only a few sorts of loss were searched. A form that has given off a by-product is assumed not to return, though on a hydroxylated oxide it might, by taking a neighbouring OH's proton.", "the_inhibitor's_fate": {"TiN(100)": {"note": "These leave out a possible way of decomposing, which wasn't searched.", "r²SCAN+rVV10": ["stays", "stays", "stays"], "rev-vdW-DF2": ["stays", "stays", "stays"], "optB88-vdW": ["stays", "stays", "stays"]}, "Al₂O₃": {"r²SCAN+rVV10": ["thins or decomposes", "thins or decomposes", "thins or decomposes"], "rev-vdW-DF2": ["thins or decomposes", "thins or decomposes", "thins or decomposes"], "optB88-vdW": ["stays", "thins or decomposes", "thins or decomposes"], "HSE06-D3(BJ)": ["thins or decomposes", "thins or decomposes", "thins or decomposes"], "ωB97M-V": ["stays", "thins or decomposes", "thins or decomposes"]}}, "at_250_C": {"the inhibitor": "By r²SCAN+rVV10, on TiN(100) the inhibitor stays, and on Al₂O₃ it thins or decomposes. On TiN(100) the layer's form lasts only if the H that it loses is carried off. On TiN(100) the layer may decompose far sooner than calculated, by a scission that wasn't searched. On TiN(100) no rate is given for the layer's loss by H₂. On Al₂O₃ heat removes a better-held molecule of the layer in about 10^-4 s (C₄H₇O₂* + H* → nPrCOOH, +1.6 eV), which may only thin it, as it's crowded. What that leaves can differ from the calculated gap."}}, "run_times": {"about": "Measured hours of all the calculations that this pair draws on, most of which other records share. A card is a GPU.", "programs": ["dft", "dft", "PET-MAD-S 1.6.0", "simple-dftd3 1.7"], "r²SCAN+rVV10": {"core_hours": 3543.32}, "rev-vdW-DF2": {"core_hours": 272.67}, "optB88-vdW": {"core_hours": 291.29}, "HSE06-D3(BJ)": {"core_hours": 55.77, "card_hours": 0.01}, "ωB97M-V": {"core_hours": 230.52, "card_hours": 0.02}, "searches, and other runs": {"core_hours": 1233.8, "card_hours": 0.25}}}